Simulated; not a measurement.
{"formula": "MoRuB", "space_group": "Pnma", "property": "plasma frequency and Fermi velocity", "method": {"name": "r²SCAN", "program": "The DFT code and BoltzTraP2 26.3.1", "known_error": "In our tests on 28 metals, its plasma frequencies missed the measured ones by 13% in the median and were mostly too high, most of all in the magnets Fe and FeSn, at 1.7 and 2.6 times the measured."}, "notes": ["BoltzTraP2 interpolated the bands from 635 irreducible k-points. The sums over the Fermi surface are at 300 K, without spin–orbit coupling. The plasma frequency is Drude's, unscreened. All electrons are taken to have one mean free path λ, which isn't calculated. Correlations that make electrons heavier are left out."], "structure": {"cell": {"a": 6.823, "b": 2.934, "c": 6.98}, "sites": [["Mo", "4c", 0.0246, 0.25, 0.1603], ["Ru", "4c", 0.1642, 0.25, 0.5446], ["B", "4c", 0.2543, 0.25, 0.8418]], "relaxed_in": "r²SCAN", "starting_structure": "a calculated one from the Alexandria database"}, "values": {"plasma_frequency_eV": 3.5, "rms_fermi_velocity_1e5_m_per_s": 3.49, "resistivity_times_mean_free_path_1e-16_ohm_m2": 15.8, "lowest_plasma_frequency_eV": 2.13, "highest_plasma_frequency_eV": 5.12, "resistivity_times_mean_free_path_along_best_axis_1e-16_ohm_m2": 7.94, "resistivity_times_mean_free_path_along_worst_axis_1e-16_ohm_m2": 34.4}, "ground_state": {"method": "r²SCAN", "program": "dft", "energy_above_hull_meV_per_atom": 69, "magnetic_order": "none"}, "notes_on_the_results": {"notes": ["The plasma frequency is 5.12 eV along b, 2.44 along c and 2.13 along a, with a root mean square of 3.50. On their own k-mesh, these sums have 0.45 states per eV and atom at the Fermi level.", "The resistivity times λ is 7.94 × 10⁻¹⁶ Ω m² along b, 29.0 along c and 34.4 along a, with a harmonic mean of 15.8."]}, "run_times": {"this_property": ["r²SCAN single point with band energies, 5 runs (12 atoms, 330 k-points): from 8 s (bands at 320 k-points) to 18 s (bands at 635 k-points) on 16 vCPUs, summing to 61 s.", "BoltzTraP2, band interpolation and Boltzmann transport, 3 runs (12 atoms): from 5 s (6 bands, 108 irreducible k-points) to 6 s (7 bands, 635 irreducible k-points) on 4 vCPUs (AMD EPYC), summing to 16 s.", "Together these used 17 vCPU-minutes."]}}